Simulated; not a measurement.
{"formula": "YScAu4Zn2", "space_group": "R-3m", "property": "Bader charges", "method": {"name": "r²SCAN, with Bader's analysis of the density", "program": "our DFT code", "known_error": "In our tests on over 100 crystals, our DFT code's and VASP's mean charges of an element differed by 0.01 e in the median, and by about 0.3 e at most, in perchlorates, where our DFT code's match a calculation with all the electrons."}, "notes": ["Sites are numbered by element in the order of the structure's list, and are given only where an element's atoms differ by 0.05 e or more.", "A Bader charge is not an oxidation state: in a salt it's usually smaller, and in an alloy it also counts how the atoms share the space.", "Our own script averages the atoms' charges, and gives any maximum of the density on a bond between two like atoms of a non-metal or metalloid to those atoms.", "Electrons between the atoms, as in an electride, count as an atom's unless the density has a maximum there.", "The values leave out spin–orbit coupling."], "values": {"mean_charges_e": {"Y": 1.83, "Sc": 1.67, "Au": -1.07, "Zn": 0.38}, "charges_of_unlike_sites_e": {"Au1": -1.01, "Au2": -1.12}, "mean_basin_volumes_Å3": {"Y": 14.5, "Sc": 10.3, "Au": 24.1, "Zn": 13.9}}, "structure": {"cell": {"a": 4.555, "c": 24.897}, "sites": [["Y", "3a", 0, 0, 0], ["Sc", "3b", 0, 0, 0.5], ["Au", "6c", 0, 0, 0.1226], ["Au", "6c", 0, 0, 0.3891], ["Zn", "6c", 0, 0, 0.2434]], "relaxed_in": "r²SCAN", "starting_structure": "a calculated one from the Alexandria database"}, "ground_state": {"method": "r²SCAN", "program": "our DFT code", "energy_above_hull_meV_per_atom": 58, "magnetic_order": "none"}, "run_times": {"this_property": ["Our DFT code, r²SCAN single point with Bader charges (8 atoms, 722 k-points): 21 s on 4 vCPUs (AMD EPYC)."]}}